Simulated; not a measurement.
{"formula": "Ca2ZnWN4", "space_group": "Pmn2_1", "property": "phonon spectrum", "method": {"name": "harmonic phonons by finite displacements in r²SCAN", "program": "Our DFT code for the forces and phonopy 4.13 for the interpolation, with our own scripts for the force constants and sums", "known_error": "In our tests of r²SCAN, 11 of 136 crystals with a measured structure had an imaginary mode, and in 7 crystals whose lowest mode was at 20i to 73i cm⁻¹, VASP's lay within 9 cm⁻¹ of it."}, "notes": ["The force constants are from frozen waves at 8 distinct wavevectors, on a superlattice that is at least 10 Å across.", "The LO–TO splitting is from Born charges and ε∞ found by perturbation theory in our DFT code with r²SCAN.", "The optical frequencies at Γ are without the shift of the longitudinal modes.", "The zone's boundary is listed only where a wave doubles the cell.", "The dispersion's lines are in the reciprocal axes of the conventional cell, and run from Γ up to the wave that doubles the primitive cell. A point with * is interpolated, which is least sure for the lowest branches, and can make a real mode imaginary. At ζ = 0 the longitudinal modes have their shift for that direction.", "A negative frequency is an imaginary one.", "Wavevectors q are in the reciprocal axes of the conventional cell.", "The values leave out spin–orbit coupling.", "The remaining notes are on the crystal's structure and ground state.", "The gap in r²SCAN is typically 20 to 30% too narrow, by our tests."], "caution": "Some of these results are doubtful; see the notes after them.", "values": {"has_imaginary_modes": true, "most_imaginary_frequency_cm-1": -18, "most_imaginary_at": "q = (0, 1/2, 0)", "highest_frequency_cm-1": 926, "optical_frequencies_at_gamma_cm-1": [93, 106, 120, 124, 126, 132, 137, 151, 165, 170, 179, 189, 199, 202, 213, 224, 237, 259, 269, 282, 290, 311, 340, 358, 360, 366, 380, 399, 430, 456, 461, 463, 482, 483, 496, 497, 515, 643, 689, 712, 757, 759, 773, 907, 915], "highest_longitudinal_frequency_at_gamma_cm-1": 925, "frequencies_at_zone_boundary_cm-1": {"q = (0, 1/2, 0)": [-18, 73, 83, 89, 96, 109, 116, 130, 135, 148, 156, 160, 179, 183, 192, 195, 198, 207, 212, 218, 244, 258, 275, 305, 316, 336, 350, 375, 377, 380, 408, 430, 456, 462, 463, 486, 495, 509, 513, 516, 641, 684, 738, 756, 758, 819, 911, 926], "q = (1/2, 0, 0)": [59, 59, 70, 70, 112, 112, 130, 130, 143, 143, 165, 165, 184, 184, 199, 199, 210, 210, 236, 236, 250, 250, 265, 265, 331, 331, 353, 353, 382, 382, 432, 432, 459, 459, 473, 473, 494, 494, 505, 505, 696, 696, 764, 764, 768, 768, 911, 911], "q = (0, 0, 1/2)": [66, 66, 76, 76, 84, 84, 108, 108, 130, 130, 150, 150, 156, 156, 181, 181, 186, 186, 213, 213, 279, 279, 298, 298, 329, 329, 376, 376, 390, 390, 421, 421, 456, 456, 461, 461, 498, 498, 526, 526, 662, 662, 726, 726, 824, 824, 916, 916], "q = (1/2, 0, 1/2)": [68, 68, 88, 88, 102, 102, 112, 112, 126, 126, 137, 137, 166, 166, 183, 183, 217, 217, 236, 236, 252, 252, 271, 271, 341, 341, 365, 365, 378, 378, 427, 427, 454, 454, 481, 481, 499, 499, 521, 521, 693, 693, 704, 704, 820, 820, 914, 914], "q = (0, 1/2, 1/2)": [73, 73, 84, 84, 91, 91, 123, 123, 128, 128, 145, 145, 154, 154, 171, 171, 180, 180, 211, 211, 263, 263, 298, 298, 343, 343, 377, 377, 379, 379, 427, 427, 448, 448, 459, 459, 510, 510, 518, 518, 658, 658, 748, 748, 812, 812, 918, 918], "q = (1/2, 1/2, 0)": [81, 81, 89, 89, 110, 110, 128, 128, 140, 140, 171, 171, 180, 180, 203, 203, 211, 211, 224, 224, 242, 242, 257, 257, 326, 326, 366, 366, 376, 376, 428, 428, 455, 455, 477, 477, 499, 499, 513, 513, 677, 677, 752, 752, 783, 783, 916, 916], "q = (1/2, 1/2, 1/2)": [84, 84, 92, 92, 115, 115, 121, 121, 127, 127, 145, 145, 154, 154, 158, 158, 214, 214, 246, 246, 251, 251, 262, 262, 346, 346, 367, 367, 382, 382, 416, 416, 445, 445, 490, 490, 495, 495, 509, 509, 702, 702, 720, 720, 810, 810, 917, 917]}, "dispersion_cm-1": {"(ζ, 0, 0)": {"ζ = 0": [0, 0, 0, 93, 106, 120, 124, 126, 137, 145, 151, 170, 173, 179, 189, 202, 207, 224, 226, 237, 259, 269, 282, 289, 311, 341, 358, 360, 366, 380, 399, 430, 456, 461, 481, 482, 486, 496, 497, 515, 689, 712, 757, 759, 773, 774, 907, 915], "ζ = 1/12*": [-2, 11, 22, 96, 105, 117, 122, 129, 138, 147, 151, 171, 175, 178, 188, 201, 208, 224, 226, 238, 259, 268, 279, 288, 313, 340, 358, 359, 368, 379, 401, 431, 456, 461, 481, 482, 486, 496, 497, 515, 689, 711, 757, 759, 773, 774, 907, 915], "ζ = 1/4*": [20, 34, 64, 95, 102, 113, 118, 134, 145, 147, 151, 175, 178, 180, 187, 196, 213, 220, 228, 244, 257, 257, 270, 276, 322, 338, 355, 356, 376, 380, 412, 434, 456, 461, 475, 481, 488, 496, 499, 512, 690, 706, 758, 762, 770, 773, 908, 914], "ζ = 1/2": [59, 59, 70, 70, 112, 112, 130, 130, 143, 143, 165, 165, 184, 184, 199, 199, 210, 210, 236, 236, 250, 250, 265, 265, 331, 331, 353, 353, 382, 382, 432, 432, 459, 459, 473, 473, 494, 494, 505, 505, 696, 696, 764, 764, 768, 768, 911, 911]}, "(0, ζ, 0)": {"ζ = 0": [0, 0, 0, 93, 106, 120, 124, 126, 132, 137, 152, 165, 170, 180, 189, 199, 202, 213, 232, 237, 259, 274, 289, 290, 311, 340, 358, 360, 366, 380, 399, 445, 456, 463, 482, 483, 493, 496, 497, 522, 643, 689, 712, 757, 770, 831, 907, 925], "ζ = 1/4*": [-13, 41, 72, 94, 108, 111, 118, 133, 134, 134, 144, 166, 177, 177, 191, 196, 209, 210, 221, 224, 251, 270, 275, 302, 314, 338, 352, 370, 372, 380, 403, 438, 456, 463, 471, 484, 494, 502, 504, 521, 642, 687, 724, 756, 766, 825, 909, 926], "ζ = 1/2": [-18, 73, 83, 89, 96, 109, 116, 130, 135, 148, 156, 160, 179, 183, 192, 195, 198, 207, 212, 218, 244, 258, 275, 305, 316, 336, 350, 375, 377, 380, 408, 430, 456, 462, 463, 486, 495, 509, 513, 516, 641, 684, 738, 756, 758, 819, 911, 926]}, "(0, 0, ζ)": {"ζ = 0": [0, 0, 0, 93, 106, 120, 124, 126, 132, 137, 151, 165, 170, 179, 190, 199, 213, 224, 226, 237, 269, 269, 282, 294, 311, 340, 360, 366, 367, 380, 417, 430, 456, 461, 463, 483, 493, 496, 503, 515, 643, 689, 713, 759, 773, 852, 910, 915], "ζ = 1/4*": [40, 46, 76, 85, 94, 102, 109, 125, 129, 133, 141, 161, 164, 170, 176, 190, 200, 200, 219, 233, 272, 278, 287, 298, 317, 338, 369, 372, 377, 387, 418, 429, 456, 458, 462, 472, 490, 497, 519, 520, 647, 680, 717, 741, 797, 844, 913, 916], "ζ = 1/2": [66, 66, 76, 76, 84, 84, 108, 108, 130, 130, 150, 150, 156, 156, 181, 181, 186, 186, 213, 213, 279, 279, 298, 298, 329, 329, 376, 376, 390, 390, 421, 421, 456, 456, 461, 461, 498, 498, 526, 526, 662, 662, 726, 726, 824, 824, 916, 916]}}, "density_of_states": {"bin_width_cm-1": 50, "percent_of_modes": [1, 8, 14, 11, 8, 7, 4, 8, 5, 10, 6, 0, 0, 4, 3, 2, 3, 0, 4], "percent_imaginary": "<0.1"}, "mean_frequency_cm-1": null, "zero_point_energy_meV_per_atom": null, "vibrational_entropy_J_per_K_mol_atoms": null, "isochoric_heat_capacity_J_per_K_mol_atoms": null}, "structure": {"cell": {"a": 6.98, "b": 6.327, "c": 5.475}, "sites": [["Ca", "4b", 0.2477, 0.1827, 0], ["Zn", "2a", 0, 0.3376, 0.4849], ["W", "2a", 0, 0.6608, 0.9805], ["N", "2a", 0, 0.3963, 0.1231], ["N", "2a", 0, 0.6231, 0.6468], ["N", "4b", 0.2292, 0.8104, 0.0544]], "relaxed_in": "r²SCAN", "starting_structure": "a calculated one from the Alexandria database"}, "ground_state": {"method": "r²SCAN", "program": "our DFT code", "energy_above_hull_meV_per_atom": 58, "magnetic_order": "none"}, "notes_on_the_results": {"notes": ["There are imaginary modes at 1 of the 8 wavevectors that were calculated. The lowest calculated mode is 18i cm⁻¹ at q = (0, 1/2, 0). It has 49% of its kinetic energy on W, 20% on Ca, 16% on N and 15% on Zn, and moves the atoms mostly along a. So the crystal would probably distort at 0 K, unless zero-point motion prevents it. Heat can make such a structure stable, which harmonic phonons can't show.", "The sums over the modes don't count as values, since they need every mode to be real. With every imaginary mode taken as a real one of the same size, the sums over the zone give a mean frequency of 356 cm⁻¹, a zero-point energy of 66.3 meV per atom, and at 298 K an entropy of 21.1 and a heat capacity of 19.1 J/(K·mol of atoms). The lowest gap in the spectrum runs from 391 to 399 cm⁻¹.", "The remaining notes are on the crystal's structure and ground state.", "The crystal lies 58 meV per atom above another structure of this formula, one from our own calculations in space group P2_1/m."]}, "run_times": {"this_property": ["Our DFT code, r²SCAN single point (16 atoms, 96 k-points): 29 s on 4 vCPUs (AMD EPYC).", "Our DFT code, r²SCAN single point, 118 runs: from 7 s (16 atoms, 96 k-points) to 27 s (32 atoms, 48 k-points) on 16 vCPUs (AMD EPYC), summing to 36 min.", "Our DFT code, r²SCAN DFPT permittivity and Born charges with their ground state (16 atoms, 72 k-points, further k-points of its own for the field's response): 17 s on 16 vCPUs (AMD EPYC).", "phonopy, phonon spectrum and thermal properties from given force constants (16 atoms): 4 s on 4 vCPUs (AMD EPYC).", "phonopy, phonon density of states from given force constants (16 atoms): 2 s on 4 vCPUs (AMD EPYC).", "phonopy, phonon dispersion from given force constants (16 atoms): 2 s on 4 vCPUs (AMD EPYC).", "Together these used 9.8 vCPU-hours."]}}